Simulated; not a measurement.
{"formula": "MgZnO2", "space_group": "P3m1", "property": "doping limits", "method": {"name": "r²SCAN supercells of the charged native defects, at one k-point, corrected for their size, and set against HSE06's band edges", "program": "VASP 6.6.1, with our DFT code for the band edges and the permittivity, and pydefect 0.10.1 for the correction", "known_error": "Where two crystals' limits differed by 0.75 eV or more, the one with the lower value had reached the higher measured carrier density in 26 of 26 p-type pairs, mostly against three oxides, and 36 of 47 n-type ones, and in wide gaps the limits can be too hopeful by 0.7 eV or more."}, "notes": ["The limits are from vacancies of Mg, Zn and O; interstitial Mg, Zn and O; the antisites O on Mg, O on Zn, Mg on O and Zn on O. Net charges are in brackets, with any spin. With its electrons paired, each is taken at its usual charges, or, if it has none, at growing charges of both signs, up to one that is too great for it, and beyond 4 only as far as its ions' full charges lead. Unpaired electrons are tried where one of those states has a level for them. A listed state needn't be the defect's stable one anywhere in the gap, and at a high charge may include carriers that the host traps beside it. The supercell has 72 atoms, and its images lie 9.8 Å apart. There, at one mean-value k-point, away from Γ, VASP relaxed 77 defect structures with PBEsol, and then, with r²SCAN, each defect's best at each charge that it held. A relaxation stops, often at its first step in the second functional, once it is predicted to gain under 4 meV more in the first or 8 meV in the second, and that gain is counted. One that runs out of steps may have up to 50 meV left. The size correction (after Kumagai and Oba) uses a static permittivity of 7.0 to 7.5 by axis.", "A limit is the Fermi level at which the first of these native defects costs nothing, and says nothing of whether a dopant dissolves or is shallow.", "The remaining notes are on the crystal's structure and ground state.", "The gap of an oxide of Zn, Cd, In or tetravalent Sn in r²SCAN is often half the real one."], "caution": "Some of these results are doubtful; see the notes after them.", "values": {"host_band_gap_eV": 3.54, "p_type_limit_above_valence_band_eV": 0.22, "n_type_limit_below_conduction_band_eV": -1.26, "growth_for_these_limits": "the best for each doping"}, "structure": {"cell": {"a": 3.261, "c": 5.128}, "sites": [["Mg", "1a", 0, 0, 0], ["Zn", "1b", "1/3", "2/3", 0.4939], ["O", "1a", 0, 0, 0.6131], ["O", "1b", "1/3", "2/3", 0.1078]], "relaxed_in": "r²SCAN", "starting_structure": "a calculated one from the Materials Project"}, "ground_state": {"method": "r²SCAN", "program": "our DFT code", "energy_above_hull_meV_per_atom": 53, "magnetic_order": "none"}, "notes_on_the_results": {"notes": ["Aligned by the mean electrostatic potential, HSE06's valence-band top lies 0.92 eV below r²SCAN's, and its conduction-band bottom 0.30 eV above r²SCAN's, whose gap is 2.31 eV with the supercell's settings. The chemical potentials are bounded by the crystal's competing phases, calculated in our DFT code with r²SCAN at 0 K, and by O₂ at 1000 K and 1 bar, with free energies from CODATA and the NIST-JANAF tables. Any lower form of its own formula is ignored. These energies put the crystal 53 meV per atom above its competing phases of other formulas, so it is taken as level with them, which narrows the chemical potentials' range or fixes them. No growth is in equilibrium with so unstable a crystal. Its own atoms' chemical potentials are on average 0.05 eV higher than those that are used, and one element's may be many times that, which could shift a limit either way.", "p-type limit: 0.22 eV, counted from the valence-band top into the gap. With the Fermi level there, the O vacancy (2+) costs nothing. This is with chemical potentials, counted from the elements at 0 K, of −4.85 eV for Mg, −2.17 eV for Zn and −1.10 eV for O, in equilibrium with O₂ gas at 1000 K and 1 bar, solid MgO from the Materials Project and solid ZnO from the Materials Project.", "In that growth, with the Fermi level at the valence-band top, the formation energies, in the order in which the donors would pin it, are −0.44 eV for the O vacancy (2+), 0.40 eV for interstitial Zn (2+), 0.52 eV for interstitial Mg (2+), 1.30 eV for Zn on O (4+), 1.60 eV for Mg on O (4+), 1.86 eV for Zn on O (3+, spin 1/2), 2.69 eV for Mg on O (3+, spin 1/2), 2.24 eV for Zn on O (2+), 1.56 eV for the O vacancy (+, spin 1/2), 3.71 eV for Mg on O (2+), 4.80 eV for O on Mg (2+), 6.52 eV for O on Zn (2+), 3.63 eV for interstitial Zn (+, spin 1/2), 4.88 eV for O on Mg (+, spin 1/2) and 4.90 eV for O on Zn (+, spin 1/2). Where a defect costs more at a greater charge, by these energies it never takes that charge with the Fermi level in the gap. Around the O vacancy (2+), its nearest Mg (at first 1.98 Å away) moves about 0.75 Å outwards, and its 3 nearest Zn (at first 1.98 Å away) move about 0.4 Å outwards.", "n-type limit: −1.26 eV, counted from the conduction-band bottom into the gap, and so inside the band. Only with the Fermi level there would the Mg vacancy (2−) cost nothing. This is with chemical potentials, counted from the elements at 0 K, of −2.67 eV for Mg, 0.00 eV for Zn and −3.27 eV for O, in equilibrium with elemental Zn, solid MgO from the Materials Project and solid ZnO from the Materials Project.", "In that growth, with the Fermi level at the conduction-band bottom, the formation energies, in the order in which the acceptors would pin it, are 2.52 eV for the Mg vacancy (2−), 2.72 eV for the Zn vacancy (2−), 3.63 eV for interstitial O (2−), 7.88 eV for O on Mg (4−), 8.55 eV for O on Zn (4−), 7.22 eV for O on Mg (3−, spin 1/2), 7.65 eV for O on Zn (3−, spin 1/2), 6.65 eV for O on Mg (2−), 7.24 eV for O on Zn (2−), 4.09 eV for the Mg vacancy (−, spin 1/2), 4.15 eV for the Zn vacancy (−, spin 1/2), 4.36 eV for interstitial O (−, spin 1/2), 7.94 eV for O on Mg (−, spin 1/2) and 8.10 eV for O on Zn (−, spin 1/2). Where a defect costs more at a greater charge, by these energies it never takes that charge with the Fermi level in the gap. Around the Mg vacancy (2−), its 4 nearest O (at first 1.97 Å away) move by 0.2 to 0.6 Å outwards.", "HSE06 often falls short in a gap this wide. DD-RSH-CAM, a hybrid whose exact exchange follows the crystal's screening in r²SCAN, puts the band edges 5.4 eV apart, by our DFT code and without spin–orbit coupling. In oxides that is often 0.5 eV or more too wide. With its edges in place of HSE06's, the same defects would give a p-type limit of 1.72 eV and an n-type limit of −0.86 eV. In our tests on four oxides and nitrides, published n-type limits lay within about 0.2 eV of DD-RSH-CAM's, and three p-type ones between the two hybrids'.", "O on Mg (4+), O on Mg (3+), O on Zn (4+) and O on Zn (3+) are left out, since each doesn't hold that charge here, and takes electrons from the valence band or from distant atoms. Mg on O (2−), Mg on O (−), Zn on O (2−), Zn on O (4−), Zn on O (−) and Zn on O (3−) are left out, since each doesn't hold that charge here, and gives electrons to the conduction band or to distant atoms. Whether a defect holds a charge was tested only in PBEsol or r²SCAN, so a state that is left out might be held with the Fermi level between r²SCAN's band edge and HSE06's. Both limits lie beyond r²SCAN's own band edges, so such a state could pin the Fermi level sooner. A hole or an electron in a wide orbital that is made of a band's own states is taken to move with that band's edge from r²SCAN to HSE06. The formation energies above include that change, which is 0.30 eV for interstitial Zn (+, spin 1/2) and 1.85 eV for O on Zn (2+). Far inside a band, a charge state that wasn't calculated can form first. So may one that the defect doesn't hold at the band's edge. Such a limit can therefore be too hopeful, by up to about 1 eV.", "Another form of this crystal is 3 meV per atom lower, so this one may be unstable to a distortion that this supercell can't hold."]}, "run_times": {"this_property": ["Our DFT code, r²SCAN single point (4 atoms, 240 k-points): 5 s on 4 vCPUs (AMD EPYC).", "Our DFT code, HSE06 single point (4 atoms, 240 k-points): 8 s on 16 vCPUs (AMD EPYC).", "Our DFT code, r²SCAN single point with band energies (4 atoms, 450 k-points, bands at 4 k-points): 6 s on 4 vCPUs (AMD EPYC).", "Our DFT code, r²SCAN DFPT Γ-point phonons, permittivity and Born charges with their ground state (4 atoms, 384 k-points, further k-points of its own for the field's response): 30 s on 4 vCPUs (Intel Xeon Platinum 8488C).", "pydefect, finite-size charge corrections, 107 runs: 1 to 3 s each on 4 vCPUs, summing to 3.8 min.", "Our DFT code, r²SCAN DFPT permittivity and Born charges with their ground state (4 atoms, 384 k-points, further k-points of its own for the field's response): 14 s on 4 vCPUs (AMD EPYC).", "Our DFT code, RPA@r²SCAN dielectric matrix at one q-point with its ground state (4 atoms, 9 k-points, 424 empty bands, 150 eV screening cutoff): 4 s on 4 vCPUs (AMD EPYC).", "Our DFT code, DD-RSH-CAM single point (4 atoms, 240 k-points): 16 s on 16 vCPUs (AMD EPYC).", "Its runs, timed or not, include those on the perfect crystal, and any on an element, but not those behind its hull of competing phases."]}}